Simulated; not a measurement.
{"material": "amorphous B₄₄H₂₈Si₂₈ at 1.985 g/cm³", "family": "covalent amorphous films", "design": {"base": "B", "second": "Si", "second_percent": 28, "third": "H", "third_percent": 28, "fourth": null, "fourth_percent": 0, "packing": 92}, "nominal_atomic_percent": {"B": 44.0, "H": 28.0, "Si": 28.0}, "method": "One cell of this glass, which learned potentials quenched from the melt and DFT then relaxed. One cell's values scatter about the glass's. Springs hindered gas molecules from forming while it was hot, and where there is Si they also hinder any O from bonding to C or H. The density is an input. So fast a quench leaves far more dangling bonds than a real film has, and the composition may really crystallise or unmix. VASP then calculated the cells in r²SCAN+rVV10 at one k-point, without spin. A cell counts as relaxed if no force is over 0.15 eV/Å. A learned potential proposes how the ions follow a strain or a field, and directions in which it slides are pinned. That can leave one cell's modulus a fifth too high. The moduli are Voigt's averages, an upper bound. Neighbours are counted within 0.4 Å of the sum of their covalent radii but not across four-membered rings, and their means are over the atoms other than hydrogen. The mean bond length averages each kind of bond's median, and leaves out bonds to hydrogen. The formation energy is from the elements' crystals and molecules, whose runs had their own cutoff and k-meshes, with no correction. The electrons' responses are plain r²SCAN's. The spectrum is of independent electrons on a finer mesh, with the empty bands raised by HSE06's shift. The index is at 633 nm, from ε∞ in a finite field, with that spectrum's dispersion. A defect's absorption can pull a cell's index below √ε∞.", "check_against_measurements": {"summary": "Against measurements on deposited films, at their measured densities, this method's mean error, and its root-mean-square error in a change, were: Young's modulus 15% high and 31% (9 cases, and 4 with no value); index 31% high and 76% (10 cases, and 7 with no value); dielectric constant κ 4% low and 23% (13 cases, and 1 with no value). Over amorphous materials of all sorts, they were 1% high and 2% for 50 bond lengths, and 1% high and 13% for 53 coordination numbers. The index did no better than predicting no change. No formation energy or thermal conductivity was compared.", "properties": {"Young's modulus": {"bar": "missed, with an error in a change of 31%, against a bar of 22% and 143% for predicting no change", "least_change_taken_as_resolved": "37%"}, "dielectric constant κ": {"bar": "missed, with an error in a change of 23%, against a bar of 15% and 40% for predicting no change", "least_change_taken_as_resolved": "27%"}, "mean bond length": {"bar": "missed, with an error in a change of 2.7% among films, against a bar of 2% and 22% for predicting no change", "least_change_taken_as_resolved": "4%"}, "mean coordination number": {"bar": "missed, with an error in a change of 13% (15% among films), against a bar of 10% and 69% for predicting no change", "least_change_taken_as_resolved": "17%"}}, "failed": {"refractive index": "an error in a change of 76%, against a bar of 3.5% and 18% for predicting no change"}}, "atoms_in_the_cell": {"B": 55, "H": 35, "Si": 35}, "density_g_per_cm3": 1.985, "youngs_modulus_gpa": 110.159, "mean_coordination": 5.289, "mean_bond_length_angstrom": 1.954, "formation_energy_ev_per_atom": 0.112, "pressure_gpa": 2.459, "bulk_modulus_gpa": 73.594, "shear_modulus_gpa": 44.045, "failures": [], "structure_from_the_learned_potential": {"cubic_cell_side_angstrom": 11.05, "positions_angstrom": {"B": [[7.534, 7.239, 5.831], [6.507, 4.988, 7.521], [1.9, 1.694, 1.817], [1.842, 8.197, 5.286], [2.91, 3.225, 1.789], [6.369, 6.765, 7.065], [8.804, 1.574, 4.543], [6.079, 0.108, 3.844], [7.911, 7.504, 7.564], [1.95, 4.272, 0.581], [3.537, 7.808, 5.484], [9.596, 9.855, 2.811], [4.24, 1.458, 10.972], [1.038, 3.179, 1.55], [3.987, 6.861, 4.088], [6.997, 8.589, 3.019], [2.417, 0.94, 0.182], [4.38, 8.623, 4.142], [2.494, 3.557, 10.029], [2.544, 6.659, 3.065], [7.214, 6.249, 8.533], [5.883, 9.371, 4.021], [2.373, 6.652, 4.807], [3.77, 7.851, 2.64], [8.9, 0.168, 2.027], [7.783, 4.297, 6.554], [9.418, 9.556, 4.589], [1.439, 2.028, 10.016], [3.58, 1.579, 1.502], [8.527, 1.618, 2.847], [8.189, 10.073, 5.775], [2.061, 8.267, 2.465], [6.553, 10.211, 5.339], [0.756, 3.335, 10.882], [9.335, 0.134, 5.245], [6.656, 5.554, 5.834], [1.591, 9.242, 3.886], [7.454, 8.654, 4.806], [9.206, 7.039, 6.543], [3.615, 4.197, 0.338], [0.705, 1.755, 0.551], [6.304, 10.049, 2.439], [7.17, 1.577, 3.939], [7.598, 0.66, 5.479], [9.815, 0.479, 3.544], [3.106, 1.848, 9.724], [8.646, 8.542, 3.396], [4.549, 2.874, 0.909], [8.053, 4.751, 8.313], [7.123, 0.644, 2.39], [3.0, 9.415, 4.931], [4.283, 3.051, 10.213], [3.17, 9.444, 3.155], [1.19, 7.51, 3.809], [8.029, 9.641, 2.064]], "H": [[7.759, 3.165, 6.262], [6.558, 1.131, 1.466], [8.79, 2.627, 2.258], [5.005, 0.608, 3.938], [6.563, 7.546, 2.489], [4.448, 7.726, 1.664], [3.294, 1.389, 8.642], [10.362, 9.038, 5.052], [5.104, 2.06, 6.578], [10.395, 0.334, 5.981], [0.071, 7.077, 3.733], [3.444, 10.414, 2.558], [4.074, 0.936, 2.348], [10.94, 0.82, 3.453], [5.538, 9.948, 1.539], [7.226, 1.217, 6.502], [9.318, 2.537, 5.012], [6.534, 2.571, 4.088], [10.578, 9.451, 2.291], [5.794, 10.183, 6.252], [1.682, 1.093, 2.814], [2.323, 10.807, 0.095], [10.088, 7.726, 6.179], [1.137, 8.252, 6.358], [1.982, 5.732, 5.451], [10.839, 3.872, 10.446], [0.84, 10.139, 3.862], [5.034, 0.594, 10.801], [0.312, 3.612, 2.389], [4.056, 5.293, 0.436], [2.354, 5.668, 2.471], [3.089, 3.714, 2.988], [5.57, 3.102, 1.466], [8.008, 9.177, 0.89], [1.648, 5.496, 0.68]], "Si": [[6.357, 10.365, 9.027], [0.171, 1.981, 8.444], [2.606, 4.82, 8.501], [3.753, 1.855, 5.996], [1.051, 8.079, 8.041], [0.508, 6.434, 10.935], [7.902, 3.539, 9.892], [10.028, 0.685, 0.44], [7.383, 5.09, 0.477], [1.502, 8.456, 0.504], [9.466, 6.178, 0.846], [9.16, 1.638, 9.531], [5.749, 3.462, 8.792], [2.906, 10.789, 6.376], [10.535, 9.685, 8.39], [0.56, 5.936, 8.657], [7.286, 8.239, 9.518], [4.602, 7.694, 7.17], [3.923, 3.563, 4.433], [9.024, 8.272, 11.014], [0.623, 0.185, 7.087], [9.683, 5.302, 7.379], [2.609, 3.862, 6.352], [9.082, 6.589, 3.11], [6.02, 6.454, 10.171], [10.773, 9.711, 10.698], [2.805, 8.564, 9.577], [7.035, 1.456, 8.594], [8.288, 9.53, 7.679], [0.37, 3.798, 7.043], [4.238, 9.801, 8.147], [3.952, 6.617, 9.119], [5.346, 5.391, 4.314], [8.68, 5.617, 5.19], [6.953, 5.655, 2.658]]}}, "structure_relaxed_by_dft": {"cubic_cell_side_angstrom": 11.05, "positions_angstrom": {"B": [[7.57, 7.233, 5.815], [6.498, 4.994, 7.512], [1.914, 1.721, 1.839], [1.835, 8.214, 5.33], [2.896, 3.256, 1.779], [6.389, 6.799, 7.049], [8.824, 1.56, 4.52], [6.09, 0.092, 3.818], [7.951, 7.504, 7.562], [1.942, 4.296, 0.561], [3.532, 7.813, 5.498], [9.592, 9.825, 2.763], [4.261, 1.489, 10.992], [0.979, 3.194, 1.563], [3.962, 6.889, 4.075], [6.991, 8.572, 3.001], [2.422, 0.978, 0.207], [4.365, 8.641, 4.139], [2.512, 3.567, 10.033], [2.503, 6.698, 3.077], [7.258, 6.231, 8.528], [5.884, 9.373, 4.019], [2.356, 6.665, 4.824], [3.729, 7.894, 2.645], [8.88, 0.138, 1.997], [7.699, 4.25, 6.476], [9.401, 9.529, 4.543], [1.437, 2.058, 10.037], [3.578, 1.607, 1.528], [8.515, 1.59, 2.806], [8.203, 10.062, 5.736], [2.012, 8.308, 2.496], [6.573, 10.197, 5.33], [0.691, 3.35, 10.931], [9.362, 0.101, 5.214], [6.617, 5.579, 5.825], [1.566, 9.268, 3.935], [7.487, 8.643, 4.778], [9.254, 6.996, 6.544], [3.602, 4.217, 0.355], [0.672, 1.793, 0.587], [6.306, 10.039, 2.407], [7.173, 1.562, 3.947], [7.617, 0.65, 5.45], [9.811, 0.435, 3.517], [3.084, 1.858, 9.758], [8.66, 8.493, 3.357], [4.586, 2.891, 0.896], [8.056, 4.674, 8.263], [7.104, 0.651, 2.387], [2.999, 9.431, 4.955], [4.309, 3.051, 10.233], [3.135, 9.481, 3.182], [1.159, 7.535, 3.855], [8.02, 9.58, 2.011]], "H": [[7.582, 3.126, 6.15], [6.536, 1.142, 1.467], [8.757, 2.603, 2.21], [5.014, 0.593, 3.913], [6.491, 7.565, 2.416], [4.402, 7.777, 1.661], [3.29, 1.382, 8.681], [10.349, 9.011, 5.004], [5.3, 1.838, 6.417], [10.444, 0.294, 5.966], [0.044, 7.094, 3.806], [3.402, 10.455, 2.586], [4.106, 1.014, 2.393], [10.939, 0.771, 3.409], [5.516, 9.948, 1.523], [7.281, 1.193, 6.485], [9.335, 2.53, 4.988], [6.548, 2.567, 4.095], [10.587, 9.42, 2.252], [5.819, 10.211, 6.258], [1.698, 1.137, 2.85], [2.317, 10.843, 0.123], [10.131, 7.669, 6.123], [1.119, 8.282, 6.393], [1.96, 5.724, 5.429], [10.783, 3.89, 10.47], [0.804, 10.159, 3.942], [5.056, 0.623, 10.823], [0.292, 3.657, 2.421], [4.053, 5.317, 0.474], [2.312, 5.707, 2.471], [3.025, 3.782, 2.962], [5.601, 3.127, 1.47], [7.876, 9.196, 0.81], [1.732, 5.53, 0.751]], "Si": [[6.391, 10.341, 9.016], [0.161, 2.019, 8.461], [2.675, 4.838, 8.515], [3.885, 1.839, 5.962], [1.035, 8.048, 8.101], [0.551, 6.389, 10.943], [7.857, 3.517, 9.902], [10.021, 0.687, 0.426], [7.426, 5.11, 0.446], [1.476, 8.471, 0.525], [9.504, 6.151, 0.893], [9.161, 1.668, 9.537], [5.746, 3.447, 8.783], [2.963, 10.814, 6.394], [10.499, 9.667, 8.371], [0.597, 5.868, 8.669], [7.338, 8.177, 9.512], [4.607, 7.678, 7.173], [3.909, 3.594, 4.421], [9.015, 8.267, 0.019], [0.672, 0.194, 7.16], [9.7, 5.27, 7.396], [2.705, 3.814, 6.408], [9.069, 6.53, 3.137], [6.031, 6.47, 10.185], [10.757, 9.697, 10.682], [2.825, 8.556, 9.642], [7.027, 1.451, 8.695], [8.24, 9.553, 7.64], [0.44, 3.815, 7.052], [4.256, 9.777, 8.181], [3.969, 6.624, 9.138], [5.325, 5.435, 4.291], [8.677, 5.552, 5.213], [6.904, 5.733, 2.604]]}}, "run_times": ["melt and quenches on learned NEPs in LAMMPS, and an anneal on PET-MAD-S 1.6, 6 runs (125 atoms): 3,812 to 6,957 s each on 4 vCPUs (AMD EPYC, Intel Xeon).", "r²SCAN+rVV10 relaxation in VASP, 6 runs (125 atoms): 470 to 969 s each on 16 vCPUs (AMD EPYC, Intel Xeon).", "r²SCAN response to a field in VASP, 4 runs (125 atoms): 702 to 1,292 s each on 16 vCPUs (AMD EPYC, Intel Xeon).", "r²SCAN+rVV10 force constants in VASP, with no result: 643 s on 16 vCPUs (AMD EPYC).", "r²SCAN+rVV10 elastic constants in VASP, 6 runs (125 atoms): 704 to 1,371 s each on 16 vCPUs (AMD EPYC, Intel Xeon).", "HSE06 levels in VASP, 4 runs (125 atoms): 54 to 74 s each on 16 vCPUs (AMD EPYC, Intel Xeon).", "r²SCAN optical spectrum in VASP, 4 runs (125 atoms): 214 to 409 s each on 16 vCPUs (AMD EPYC, Intel Xeon).", "r²SCAN+rVV10 force constants in VASP, 3 runs (125 atoms): 430 to 788 s each on 16 vCPUs (AMD EPYC, Intel Xeon)."]}